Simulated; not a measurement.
{"formula": "Ag5AuF8", "space_group": "I-4", "property": "lattice thermal conductivity", "of": {"temperature_K": 300}, "method": {"name": "the phonons' Boltzmann equation with three-phonon, four-phonon and isotope scattering, and wave-like tunnelling between branches, on forces from r²SCAN", "program": "The DFT code, phono3py 4.13 and FourPhonon 1.3, with our own scripts for the force constants", "known_error": "In our tests near 300 K, some in PBEsol, crystals that were too anharmonic for this method or had imaginary modes came out at 0.3 to 4 times the measured value."}, "notes": ["The crystal is taken as perfectly ordered, and any mixing of its elements on one kind of site, as in a solid solution, would usually lower the conductivity, and greatly if their masses differ widely.", "An element's sites are numbered in the order in which the structure lists them.", "Wavevectors q are in the reciprocal axes of the conventional cell.", "The values leave out spin–orbit coupling.", "The remaining notes are on the crystal's structure and ground state.", "r²SCAN puts Cu's and Ag's filled d levels too high, so such a compound's gap is typically 1 to 2 eV too narrow, and can close."], "caution": "Some of these results are doubtful; see the notes after them.", "structure": {"cell": {"a": 7.08, "c": 7.847}, "sites": [["Ag", "2a", 0, 0, 0], ["Ag", "8g", 0.1178, 0.2703, 0.6039], ["Au", "2c", 0, 0.5, 0.25], ["F", "8g", 0.0248, 0.224, 0.2594], ["F", "8g", 0.1128, 0.3146, 0.9223]], "relaxed_in": "r²SCAN", "starting_structure": "a calculated one from the Alexandria database"}, "values": {"conductivity_W_per_m_K": null}, "ground_state": {"method": "r²SCAN", "program": "dft", "energy_above_hull_meV_per_atom": 45, "magnetic_order": "none"}, "notes_on_the_results": {"notes": ["The conductivity isn't settled, since at 300 K the calculated widths of its phonons are on average 20.9% of their frequencies, counting none as over 100%, and we trust this perturbation theory only up to 8%. The fitted force constants give no imaginary phonon.", "The solution itself came to 0.58 W/(m K), as a mean over directions. That and the figures below may be far off, and count as no values. In our tests, crystals that were too anharmonic mostly came out at 0.4 to 0.9 times their measured conductivities, but CuI at 4 times. The force constants were fitted to the forces in 100 randomly displaced supercells, with Born charges found by perturbation theory with r²SCAN.", "By direction, the solution came to 0.64 W/(m K) in the plane of a and b, and 0.45 along c.", "The heat capacity is 2.72 MJ/(m³ K). In displacements as large as classical thermal motion's, the cubic forces are 26% of the harmonic ones. The strongest bonds set that figure, which says little of a loosely held atom. Over all the modes, most of which carry little heat, the phonons' widths are on average 20.9% of their frequencies. Four-phonon collisions make 26% of the scattering of those that carry the heat.", "Half of the heat is carried by phonons below 24 cm⁻¹, and nine tenths below 157, in a spectrum that reaches 544 and whose widest gap runs from 293 to 441. Half is carried by free paths of over 2.2 nm, in modes that hold 1.0% of the heat capacity. Half is carried by phonons that are faster than 1.00 km/s, and half by those that live longer than 2.2 ps. These medians follow whichever modes still carry the heat, so more scattering can raise them.", "By frequency, in steps of 50 cm⁻¹ from zero, the shares of the heat are 71, 14, 4, 3, 2, 1, 0, 0 and 1%, with 4% above 450. By branch, counted from the lowest at each wavevector, the first 6 carry 26, 28, 12, 2, 1 and 2%, and the other 36 together 30%.", "These are the 8 modes with the largest shares of the heat on this mesh of 490 wavevectors, each with its number of equivalent wavevectors, its frequency, speed and lifetime, and their joint share: branch 2 at q = (1/7, 0, 0), ×4, 9 cm⁻¹, 1.4 km/s, 20 ps, 5.9%; branch 1 at q = (1/7, 0, 0), ×4, 7 cm⁻¹, 1.2 km/s, 24 ps, 5.7%; branch 1 at q = (1/7, 0, 1/5), ×8, 12 cm⁻¹, 1.2 km/s, 9.5 ps, 4.5%; branch 2 at q = (1/7, 0, 1/5), ×8, 14 cm⁻¹, 1.3 km/s, 5.4 ps, 2.9%; branch 2 at q = (1/7, 1/7, 0), ×4, 11 cm⁻¹, 1.3 km/s, 12 ps, 2.6%; branch 3 at q = (1/7, 0, 1/5), ×8, 28 cm⁻¹, 1.8 km/s, 2.2 ps, 2.2%; branch 3 at q = (0, 0, 1/5), ×2, 24 cm⁻¹, 2.6 km/s, 3.0 ps, 2.1%; branch 3 at q = (1/7, 0, 0), ×4, 18 cm⁻¹, 2.5 km/s, 2.2 ps, 2.0%. The modes nearest Γ also stand for the longer waves that the mesh misses, so their shares, and those of the lowest frequencies, depend on the mesh. The four-phonon rates are sampled at random, so the lifetime and share of a mode that is scattered mostly that way can be far off.", "It would be 14% higher without four-phonon scattering, the same with one isotope of each element, and the same by relaxation times. Tunnelling between modes gives 68% of it, or 0.40 W/(m K), which is left out of the shares of the heat above. Our own correction for the longest sound waves, which phono3py's mesh samples poorly, gives 4% of the conductivity. In grains of 100 nm, whose walls scatter every phonon, it is 0.57 W/(m K), or 98% as much. That includes 0.40 W/(m K) of tunnelling, which was calculated again with the walls' scattering added to the modes' widths. Of the heat in those grains, tunnelling aside, half is carried below 26 cm⁻¹ and nine tenths below 166, and the lowest three branches carry 63%. With tunnelling, the conductivity within such a grain is 0.63 W/(m K) along a, 0.63 along b and 0.44 along c. Tunnelling isn't calculated again for the mean values without four-phonon scattering and with one isotope of each element, but is held at 0.40 W/(m K).", "By the fitted force constants, the lowest optical mode at Γ is 39 cm⁻¹, moving the atoms mostly perpendicular to c, with 91% of its kinetic energy on Ag (90% on Ag2); and the lowest mode of the waves that double the cell, at q = (1/2, 1/2, 0), is 22 cm⁻¹, with 72% of its kinetic energy on Ag (72% on Ag2) and 19% on F (11% on F2). Under 40 cm⁻¹ the fit can be off by tens of cm⁻¹, and can hide a weak instability. A mode can be low because its atoms are heavy, so these shares needn't show which atom is held most loosely.", "At 300 K its phonons are strongly damped. Heat then also shifts their frequencies, which is left out, and can change the value by a third or more.", "A separate calculation of its harmonic spectrum, by frozen waves, found no imaginary mode at its own wavevectors."]}, "run_times": {"this_property": ["Drawing of randomly displaced supercells: 2 s on 4 vCPUs (AMD EPYC).", "r²SCAN single point, 104 runs: from 9 s (42 atoms, 12 k-points) to 41 s (70 atoms, 9 k-points) on 16 vCPUs, summing to 32 min.", "r²SCAN DFPT permittivity and Born charges with their ground state (14 atoms, 192 k-points, further k-points of its own for the field's response): 32 s on 16 vCPUs (AMD EPYC).", "phono3py and FourPhonon, phonon Boltzmann transport with three-phonon scattering and randomly sampled four-phonon processes, after a fit of force constants to given forces (14 atoms, 490 three-phonon q-points): 8.6 min on 16 vCPUs (AMD EPYC).", "Together these used 11 vCPU-hours."]}}